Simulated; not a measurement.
{"formula": "BaGa2Sb2O7", "space_group": "R32", "property": "band gap", "method": {"name": "HSE06, without phonons or spin–orbit coupling, but for the values that name the coupling", "program": "dft"}, "notes": ["HSE06's band edges were sought on its k-mesh, at points where the ground state's bands lie at or near their edges, and where its own levels pointed to a narrower gap. So a place that symmetry doesn't fix is usually taken from those bands, and is only rough.", "The change that spin–orbit coupling makes to the gap is from HSE06 made self-consistent with it.", "Coordinates of k are in the reciprocal axes of the conventional cell."], "structure": {"cell": {"a": 5.519, "c": 24.686}, "sites": [["Ba", "3a", 0, 0, 0], ["Ga", "6c", 0, 0, 0.4275], ["Sb", "6c", 0, 0, 0.2226], ["O", "3b", 0, 0, 0.5], ["O", "18f", 0.0091, 0.6052, 0.9324]], "relaxed_in": "r²SCAN", "starting_structure": "a calculated one, made by putting other elements into a structure from the Materials Project or the Crystallography Open Database and relaxing it with the learned potential PET-OMat"}, "values": {"band_gap_eV": 4.38, "gap_type": "indirect", "valence_top_at": "Γ", "conduction_bottom_at": "near k = (0.34, 0.34, 0)", "least_direct_gap_eV": 4.65, "least_direct_gap_at": "near k = (0.33, 0.33, 0)", "band_gap_with_spin_orbit_eV": 4.37, "least_direct_gap_with_spin_orbit_eV": 4.64}, "ground_state": {"method": "r²SCAN", "program": "dft", "energy_above_hull_meV_per_atom": 9, "band_gap_eV": 3.67, "band_gap_with_spin_orbit_eV": 3.66, "magnetic_order": "none"}, "notes_on_the_results": {"on_the_method": {"known_error": "In our tests on crystals other than halides to which it gave 4 to 6 eV, HSE06 missed 14 measured band gaps by 0.4 eV on average, nearly always too narrow, and 28 edges of absorption by as much, either way."}}, "run_times": {"this_property": ["HSE06 single point with band energies, 2 runs (12 atoms, bands at 2 k-points): 21 s (25 k-points) and 23 s (36 k-points) on 16 vCPUs (AMD EPYC).", "HSE06+SOC single point with band energies (12 atoms, 25 k-points, bands at 2 k-points): 1.7 min on 16 vCPUs (AMD EPYC).", "Together these used 38 vCPU-minutes."]}}